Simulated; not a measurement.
{"formula": "BiCuO2", "space_group": "C2/m", "property": "Seebeck coefficient against doping and temperature", "of": {"carriers": "holes"}, "method": {"name": "Boltzmann equation at a constant relaxation time, on HSE06's bands with spin–orbit coupling", "program": "The DFT code and BoltzTraP2 26.3.1", "known_error": "In our tests on 16 doped crystals with gaps under 1 eV in r²SCAN, it missed 66 measured coefficients by 20 μV/K in the median, and nine in ten by under 70. Our tests had bands that were fitted to HSE06's levels at fewer k-points."}, "notes": ["Each mass is that of one parabolic band with as many holes and the same conductivity or Seebeck coefficient.", "The values without an axis are for grains of all orientations side by side. In so low a symmetry the axes are the conductivity's principal ones, which are found anew at each doping and temperature.", "While one sign of carrier conducts, the coefficient depends on how the relaxation time changes with energy, and not on its length. The second set of values has scattering in proportion to the density of states, which in doped crystals missed measurements by more, nearly always falling short, and sometimes had the wrong sign.", "Doping only moves the Fermi level in the static crystal's bands, which is crude at 10²¹ per cm³. Phonon drag and polarons are left out, and whether the crystal can be so doped or so heated isn't calculated.", "The remaining notes are on the crystal's structure and ground state.", "r²SCAN binds monovalent Cu in oxides too weakly against divalent Cu and the metal, by about 0.1 eV for each Cu atom in our test against measurement. So it makes Cu₂O unstable against CuO and Cu, though the real one is stable.", "r²SCAN puts Cu's and Ag's filled d levels too high, so such a compound's gap is typically 0.8 to 1.5 eV too narrow, and can close.", "With spin–orbit coupling a gap in r²SCAN is usually too narrow, so it needn't be nearer the real one than the gap without."], "caution": "Some of these results are doubtful; see the notes after them.", "structure": {"cell": {"a": 11.408, "b": 3.594, "c": 6.799, "beta": 99.35}, "sites": [["Bi", "4i", 0.2442, 0, 0.7363], ["Cu", "2a", 0, 0, 0], ["Cu", "2d", 0, 0.5, 0.5], ["O", "4i", 0.1515, 0, 0.1294], ["O", "4i", 0.3415, 0, 0.4897]], "relaxed_in": "r²SCAN", "starting_structure": "a calculated one from the Alexandria database"}, "values": {"net_doping_per_cm3": [1e+18, 1e+19, 1e+20, 1e+21], "seebeck_coefficient_microvolt_per_K": {"300 K": [738, 540, 342, 145], "600 K": [791, 592, 394, 195], "900 K": [825, 627, 429, 231]}, "seebeck_coefficient_with_scattering_by_density_of_states_microvolt_per_K": {"300 K": [737, 539, 342, 159], "600 K": [802, 604, 405, 207], "900 K": [820, 625, 426, 225]}, "seebeck_coefficient_by_axis_microvolt_per_K": {"best conducting": {"300 K": [724, 526, 327, 128], "600 K": [771, 573, 374, 212], "900 K": [838, 639, 441, 241]}, "second": {"300 K": [762, 563, 365, 168], "600 K": [810, 612, 413, 175], "900 K": [806, 607, 409, 211]}, "third": {"300 K": [725, 526, 328, 133], "600 K": [803, 605, 407, 216], "900 K": [862, 664, 466, 274]}}, "conductivity_over_relaxation_time_1e18_per_ohm_m_s": {"300 K": [0.0098, 0.098, 0.98, 8.9], "600 K": [0.0082, 0.082, 0.81, 7.7], "900 K": [0.0073, 0.073, 0.73, 7.0]}, "conductivity_over_relaxation_time_by_axis_1e18_per_ohm_m_s": {"best conducting": {"300 K": [0.016, 0.16, 1.6, 14], "600 K": [0.012, 0.12, 1.2, 11], "900 K": [0.011, 0.11, 1.1, 11]}, "second": {"300 K": [0.011, 0.11, 1.1, 11], "600 K": [0.011, 0.11, 1.1, 11], "900 K": [0.0097, 0.097, 0.96, 9.0]}, "third": {"300 K": [0.0019, 0.019, 0.19, 1.6], "600 K": [0.0015, 0.015, 0.15, 1.5], "900 K": [0.0016, 0.016, 0.16, 1.5]}}, "fermi_level_below_the_valence_band_top_eV": {"300 K": [-0.17, -0.11, -0.05, 0.02], "600 K": [-0.38, -0.26, -0.14, -0.01], "900 K": [-0.6, -0.43, -0.25, -0.05]}, "conductivity_mass_in_electron_masses": {"300 K": [2.9, 2.9, 2.9, 3.1], "600 K": [3.4, 3.4, 3.5, 3.6], "900 K": [3.8, 3.8, 3.9, 4.0]}, "seebeck_mass_in_electron_masses": {"300 K": [6.7, 6.7, 6.6, 5.8], "600 K": [5.0, 5.0, 5.0, 4.6], "900 K": [4.4, 4.4, 4.3, 4.2]}, "highest_power_factor_over_relaxation_time_1e10_W_per_m_K2_s": {"300 K": 20, "600 K": 29, "900 K": 38}, "doping_at_that_power_factor_per_cm3": {"300 K": 7e+20, "600 K": 1e+21, "900 K": 1e+21}, "seebeck_coefficient_at_that_power_factor_microvolt_per_K": {"300 K": 181, "600 K": 195, "900 K": 231}, "gap_of_these_bands_eV": 1.86}, "ground_state": {"method": "r²SCAN", "program": "dft", "energy_above_hull_meV_per_atom": 100, "magnetic_order": "none"}, "notes_on_the_results": {"notes": ["HSE06's levels were calculated at every k-point. A rough fit to them, from r²SCAN's bands, served only to choose the first of those k-points.", "The bands have a gap of 1.86 eV, against a gap of 0.97 eV in r²SCAN with spin–orbit coupling.", "Within 0.3 eV of their top, the valence bands have maxima at the zone-boundary point k = (0.5, 0.5, −0.5) (2 valleys) and at a point near k = (0.99, 0.38, 0) (2 valleys, 0.16 eV lower). Here k is in the reciprocal axes of the conventional cell. Valleys with a barrier of under 15 meV between them count as one. Where two bands cross, the interpolation can make the crossing look like a valley.", "The sums count the calculated bands' states within 1.2 eV of the band edges, with BoltzTraP2's limit on the Fermi function's argument (fd._FD_XMAX) set to 60. For the second set, our script finds the mean squared velocity at each energy in bins of 0.005 meV, on up to eight randomly shifted k-meshes.", "BoltzTraP2 interpolated the bands from 354 k-points that symmetry leaves distinct, and misses further points near the edges by about 1 meV. As a check, the sums were repeated with those further points in the interpolation, with other random shifts. That changes the given tables of Seebeck coefficients and conductivities by 1% or less, with a coefficient's size taken as at least 86 μV/K and at most 500.", "The highest power factor is sought among the dopings of 10¹⁷ to 10²¹ per cm³ that give the coefficient the carriers' own sign, and leave the Fermi level within 0.5 eV of the gap. At 600 and 900 K it is still rising at one of those limits.", "The remaining notes are on the crystal's structure and ground state.", "Another structure of this formula, one from the Materials Project in space group P2_1/m, lies 51 meV per atom below the crystal."]}, "run_times": {"this_property": ["r²SCAN+SOC single point with band energies, 6 runs (8 atoms, 80 k-points): from 7 s (bands at 12 k-points) to 21 s (bands at 120 k-points) on 16 vCPUs (AMD EPYC), summing to 91 s.", "Gaussian-process model of a hybrid's correction to the bands, 4 runs: 2 to 3 s each on 4 vCPUs (AMD EPYC), summing to 9 s.", "HSE06+SOC single point with band energies, 3 runs (8 atoms, 30 k-points, light settings): from 50 s (bands at 18 k-points) to 58 s (bands at 22 k-points) on 16 vCPUs (AMD EPYC), summing to 2.7 min.", "HSE06+SOC single point with band energies, 3 runs (8 atoms, 30 k-points, light settings): from 47 s (bands at 5 k-points) to 28 min (bands at 211 k-points) on 16 vCPUs (Intel Xeon), summing to 52 min.", "BoltzTraP2, band interpolation and Boltzmann transport, 2 runs (8 atoms, 6 bands): 14 s (394 irreducible k-points) and 18 s (354 irreducible k-points) on 4 vCPUs (AMD EPYC).", "BoltzTraP2, band interpolation and search for valleys (8 atoms, 6 bands, 354 irreducible k-points): 8 s on 4 vCPUs (AMD EPYC).", "Together these used 15 vCPU-hours."]}}